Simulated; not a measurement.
{"formula": "FeHf4S8", "space_group": "C2/m", "property": "electric field gradients and quadrupole couplings", "method": {"name": "r²SCAN", "program": "dft", "known_error": "In our tests on 74 crystals, none a known magnet or with a U, 83 quadrupole couplings lay typically 10% from the measured ones, but small ones can be far off, and in four salts with nearly degenerate d orbitals Fe's Mössbauer splittings were mostly 1.6 to 3 times too large."}, "notes": ["The gradients are for atoms at rest. Vzz is the tensor's principal value of largest size. A coupling is the size of eQVzz/h, for the isotope's tabulated quadrupole moment Q (Stone, IAEA, INDC(NDS)-0833, 2021). A site's number counts its element's sites in the structure's order.", "Spin–orbit coupling is left out, which can move the gradients at and beside Hf. In our tests it moved some heavy elements' by next to nothing, and Bi's in Bi₂Se₃ by over half.", "The gradients are those of the magnetic state, whose order, uneven filling of the orbitals or slight distortion can give a site a gradient or an asymmetry that the structure's symmetry forbids. Where it makes a site's atoms differ, the largest is given. An NQR line leaves out the hyperfine field of that order, which would split it.", "The remaining notes are on the crystal's structure and ground state.", "Without a U, r²SCAN can turn an insulating sulfide or selenide with moments into a metal, as r²SCAN did GaV₄S₈ in our tests, though most such metals had no gap in HSE06 either.", "r²SCAN can give a metal moments that are too large, or that the real one lacks, and can choose the wrong order.", "r²SCAN puts the magnetic metals Cr, Fe and Co too low in energy beside many of their compounds, so this crystal's energy above the hull may be too high."], "caution": "Some of these results are doubtful; see the notes after them.", "values": {"sites": {"Fe": {"Vzz_1e21_V_per_m2": 7.44, "asymmetry": 0.54}, "Hf1": {"Vzz_1e21_V_per_m2": -5.43, "asymmetry": 0.72, "isotope": "177Hf", "quadrupole_coupling_size_MHz": 442, "highest_NQR_line_MHz": 89.6}, "Hf2": {"Vzz_1e21_V_per_m2": -9.04, "asymmetry": 0.2, "isotope": "177Hf", "quadrupole_coupling_size_MHz": 737, "highest_NQR_line_MHz": 157}, "S1": {"Vzz_1e21_V_per_m2": -0.48, "asymmetry": 0.46, "Vzz_axis": "at 33° to its shortest bond (to Hf)", "isotope": "33S", "quadrupole_coupling_size_MHz": 0.811, "highest_NQR_line_MHz": 0.42}, "S2": {"Vzz_1e21_V_per_m2": 2.84, "asymmetry": 0.25, "Vzz_axis": "towards a neighbouring Fe", "isotope": "33S", "quadrupole_coupling_size_MHz": 4.76, "highest_NQR_line_MHz": 2.4}, "S3": {"Vzz_1e21_V_per_m2": 2.76, "asymmetry": 0.24, "Vzz_axis": "towards a neighbouring Fe", "isotope": "33S", "quadrupole_coupling_size_MHz": 4.62, "highest_NQR_line_MHz": 2.33}}}, "structure": {"cell": {"a": 11.751, "b": 7.212, "c": 8.59, "beta": 133.45}, "sites": [["Fe", "2a", 0, 0, 0], ["Hf", "4h", 0, 0.2444, 0.5], ["Hf", "4i", 0.2528, 0, 0.9962], ["S", "4i", 0.2092, 0, 0.6647], ["S", "4i", 0.2919, 0, 0.3289], ["S", "8j", 0.039, 0.246, 0.8329]], "relaxed_in": "r²SCAN", "starting_structure": "a calculated one from the Materials Project"}, "ground_state": {"method": "r²SCAN", "program": "dft", "energy_above_hull_meV_per_atom": 58, "magnetic_order": "antiferromagnetic"}, "notes_on_the_results": {"notes": ["At S1, a coarser mesh of k-points changes the gradient by 6%.", "By Löwdin's projections, S1's p orbital along the axis of Vzz holds 1.55 electrons, and the two across it 1.52 each on average; S2's p orbital along the axis of Vzz holds 1.54 electrons, and the two across it 1.57 each on average; S3's p orbital along the axis of Vzz holds 1.54 electrons, and the two across it 1.57 each on average. These counts move charge from anions to cations, so they compare only between sites with like neighbours, and to about 0.03 electron. In our tests an imbalance of under 0.2 electron followed the gradient poorly.", "At Fe, Hf1 and Hf2, a coarser mesh of k-points may change the gradient by up to a quarter, or by 0.04 × 10²¹ V/m² where it is small."]}, "run_times": {"this_property": ["r²SCAN single point with electric field gradients (26 atoms, 216 k-points, spin-polarised): 34 min on 32 vCPUs (Intel Xeon).", "r²SCAN single point with electric field gradients (26 atoms, 108 k-points, spin-polarised): 9.0 min on 16 vCPUs (AMD EPYC).", "r²SCAN single point (26 atoms, 180 k-points, spin-polarised): 40 min on 32 vCPUs (Intel Xeon).", "Together these used 42 vCPU-hours."]}}